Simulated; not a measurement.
{"material": "amorphous Ga₅Se₈₁S₁₄", "family": "selector and phase-change alloys", "design": {"base": "Se", "second": "Ga", "second_percent": 5, "third": "S", "third_percent": 14, "fourth": null, "fourth_percent": 0}, "nominal_atomic_percent": {"Ga": 5.0, "S": 14.0, "Se": 81.0}, "method": "One cell of this glass, which learned potentials quenched from the melt and DFT then relaxed. One cell's values scatter about the glass's. The melts were cooled under a load, which was chosen to bring six trial glasses near their measured densities. So fast a quench leaves more disorder than a real glass has, and the composition may really crystallise or unmix. VASP then calculated the cells in r²SCAN+rVV10 at one k-point, without spin. A cell counts as relaxed if no force is over 0.15 eV/Å. A learned potential proposes how the ions follow a strain or a field, and directions in which it slides are pinned. That can leave one cell's modulus a fifth too high. The moduli are Voigt's averages, an upper bound. Neighbours are counted within 0.4 Å of the sum of their covalent radii but not across four-membered rings, and their means are over the atoms. The mean bond length averages each kind of bond's median. The formation energy is from the elements' crystals and molecules, whose runs had their own cutoff and k-meshes, with no correction. The electrons' responses are plain r²SCAN's. The spectrum is of independent electrons on a finer mesh, with the empty bands raised by HSE06's shift. Tauc's line is fitted where α is 100,000 to 400,000 per cm. The index is at 1550 nm, from that spectrum alone. The index leaves out the defects' absorption, below the Tauc gap or under 0.25 eV in r²SCAN. A nearly gapless cell's index can be a fifth from the others'.", "check_against_measurements": {"summary": "Against measurements on chalcogenide films and glasses, this method's mean error, and its root-mean-square error in a change, were: density 3% low and 4% (32 cases, and 1 with no value); Young's modulus 14% low and 20% (32 cases); index 7% high and 11% (18 cases); dielectric constant κ 4% high and 24% (8 cases, and 2 with no value); Tauc gap 22% low and 29% (27 cases). Over amorphous materials of all sorts, they were 1% high and 2% for 50 bond lengths, and 1% high and 13% for 53 coordination numbers. Between like materials the Tauc gap did no better than predicting no change. There were too few cases to judge dielectric constant κ. No formation energy or thermal conductivity was compared.", "properties": {"density": {"bar": "met", "least_change_taken_as_resolved": "10%"}, "Young's modulus": {"bar": "missed, with an error in a change of 20%, against a bar of 13% and 44% for predicting no change", "least_change_taken_as_resolved": "22%"}, "refractive index": {"bar": "missed, with an error in a change of 11%, against a bar of 3.5% and 22% for predicting no change", "least_change_taken_as_resolved": "13%"}, "mean bond length": {"bar": "missed, with an error in a change of 2.7% among films, against a bar of 2% and 22% for predicting no change", "least_change_taken_as_resolved": "4%"}, "mean coordination number": {"bar": "missed, with an error in a change of 13% (15% among films), against a bar of 10% and 69% for predicting no change", "least_change_taken_as_resolved": "17%"}}, "failed": {"Tauc gap, between like materials": "an error in a change of 29%, against a bar of 9% and 24% for predicting no change"}}, "atoms_in_the_cell": {"Ga": 6, "S": 14, "Se": 82}, "density_g_per_cm3": 4.043, "youngs_modulus_gpa": 13.565, "mean_coordination": 2.157, "mean_bond_length_angstrom": 2.336, "formation_energy_ev_per_atom": 0.002, "bulk_modulus_gpa": 11.941, "shear_modulus_gpa": 5.175, "failures": [], "structure_from_the_learned_potential": {"cubic_cell_side_angstrom": 14.531, "positions_angstrom": {"Ga": [[12.085, 13.61, 12.422], [8.855, 0.207, 14.098], [9.106, 14.025, 10.36], [11.061, 2.431, 11.489], [0.385, 0.917, 11.101], [12.296, 0.439, 8.943]], "S": [[4.766, 11.416, 9.204], [9.119, 13.255, 3.247], [5.625, 13.725, 2.45], [5.687, 12.269, 3.855], [11.319, 13.325, 10.249], [1.929, 11.252, 13.776], [1.297, 0.442, 9.058], [12.999, 12.156, 1.715], [8.157, 2.244, 0.296], [10.584, 4.555, 12.078], [11.334, 11.735, 13.437], [5.98, 1.344, 7.283], [4.663, 0.435, 10.72], [8.555, 1.681, 4.347]], "Se": [[1.507, 4.232, 2.531], [5.719, 3.686, 10.171], [9.156, 7.036, 4.077], [3.595, 6.852, 6.116], [9.269, 12.78, 1.04], [9.515, 5.441, 2.296], [0.701, 3.518, 6.14], [11.031, 10.576, 5.038], [10.818, 4.792, 6.716], [7.049, 3.282, 7.118], [14.393, 13.829, 12.727], [12.992, 1.22, 5.584], [4.993, 7.85, 12.522], [13.815, 12.682, 3.65], [3.847, 1.737, 6.951], [1.196, 8.051, 8.899], [7.301, 3.508, 4.787], [0.08, 9.641, 10.248], [3.853, 9.961, 2.116], [13.113, 2.32, 10.221], [12.703, 5.954, 0.072], [6.996, 8.044, 6.514], [11.807, 10.253, 1.914], [10.241, 9.568, 10.503], [1.23, 4.875, 7.942], [3.525, 5.286, 7.925], [2.4, 9.386, 0.309], [11.116, 1.065, 13.488], [5.676, 6.531, 5.2], [12.279, 2.898, 3.784], [9.314, 1.884, 9.791], [3.326, 0.424, 12.469], [14.211, 13.937, 7.931], [4.497, 5.508, 0.698], [11.399, 10.96, 7.329], [10.77, 8.852, 8.35], [13.349, 2.315, 1.889], [2.862, 7.734, 11.605], [13.316, 8.598, 2.644], [1.409, 11.543, 10.211], [7.422, 10.236, 1.129], [0.476, 5.147, 4.347], [6.048, 2.12, 0.969], [1.985, 2.336, 12.159], [1.838, 9.889, 4.769], [8.007, 13.326, 8.361], [12.058, 13.752, 4.923], [13.019, 10.478, 12.736], [14.285, 7.982, 7.011], [1.968, 0.781, 3.952], [10.553, 1.541, 7.751], [7.261, 5.156, 11.26], [4.775, 3.418, 14.07], [3.081, 11.221, 11.855], [7.973, 9.4, 13.552], [4.096, 9.748, 7.918], [2.543, 0.82, 1.701], [5.782, 8.68, 1.9], [6.457, 7.266, 10.738], [3.852, 4.814, 2.791], [5.656, 9.923, 6.167], [3.767, 13.389, 1.266], [6.394, 1.636, 11.298], [0.262, 5.148, 11.698], [2.563, 5.344, 11.59], [2.268, 12.198, 4.656], [14.254, 7.649, 0.757], [3.896, 2.042, 4.624], [4.361, 12.743, 5.588], [10.088, 2.077, 2.894], [11.08, 6.708, 5.338], [9.535, 7.686, 13.923], [8.137, 6.167, 0.629], [8.175, 11.059, 8.801], [11.853, 8.589, 11.971], [14.407, 10.106, 6.157], [11.253, 5.709, 10.328], [8.842, 11.41, 4.355], [7.838, 13.533, 12.31], [9.605, 5.465, 8.621], [14.192, 4.337, 13.89], [6.458, 10.709, 10.387]]}}, "structure_relaxed_by_dft": {"cubic_cell_side_angstrom": 14.448, "positions_angstrom": {"Ga": [[12.096, 13.45, 12.34], [8.928, 0.284, 13.85], [9.239, 13.944, 10.153], [11.189, 2.393, 11.391], [0.586, 0.804, 11.269], [12.539, 0.382, 8.925]], "S": [[4.533, 11.491, 9.02], [9.359, 13.142, 2.988], [5.587, 13.722, 2.522], [5.613, 12.356, 4.03], [11.446, 13.155, 10.136], [1.842, 10.998, 13.797], [1.613, 0.343, 9.254], [12.651, 12.049, 1.616], [8.327, 2.336, 0.165], [10.47, 4.46, 11.969], [11.086, 11.596, 13.235], [5.646, 1.142, 7.276], [4.682, 0.577, 10.653], [8.507, 1.426, 4.046]], "Se": [[1.413, 4.629, 2.524], [5.517, 3.901, 10.124], [8.971, 7.014, 4.172], [3.598, 6.529, 6.02], [8.995, 12.696, 0.823], [9.322, 5.35, 2.445], [1.032, 3.71, 5.964], [10.952, 10.466, 4.951], [10.737, 4.799, 6.646], [7.313, 2.605, 7.1], [14.383, 13.574, 12.823], [13.158, 1.101, 5.56], [4.877, 8.009, 12.491], [13.698, 12.496, 3.461], [3.906, 2.353, 6.661], [1.048, 8.095, 9.031], [7.335, 3.187, 4.85], [14.234, 9.883, 10.108], [4.007, 9.996, 2.156], [13.308, 2.253, 10.265], [12.532, 6.025, 14.364], [6.877, 8.056, 6.734], [11.555, 10.101, 1.878], [9.991, 9.486, 10.39], [1.078, 4.583, 8.051], [3.126, 5.906, 8.258], [2.512, 9.218, 0.457], [11.237, 1.025, 13.392], [5.846, 6.09, 5.731], [12.324, 2.813, 3.865], [9.543, 1.872, 9.617], [3.646, 0.476, 12.592], [0.062, 13.809, 7.993], [4.391, 5.512, 0.513], [11.311, 10.88, 7.233], [10.586, 8.808, 8.228], [13.364, 2.409, 1.918], [2.69, 7.804, 11.65], [13.199, 8.564, 2.542], [1.275, 11.64, 10.189], [7.573, 9.788, 1.308], [0.341, 5.471, 4.342], [6.336, 2.26, 1.132], [2.081, 2.239, 12.448], [1.827, 9.718, 4.648], [8.16, 13.298, 8.125], [12.164, 13.532, 5.012], [12.773, 10.295, 12.667], [14.151, 7.79, 7.114], [1.936, 0.819, 3.921], [10.88, 1.479, 7.607], [7.118, 5.337, 11.176], [4.751, 3.282, 14.198], [2.935, 11.072, 11.811], [7.814, 9.14, 13.519], [3.846, 9.763, 7.846], [2.445, 0.816, 1.657], [5.789, 8.479, 2.102], [6.272, 7.438, 10.653], [3.751, 5.391, 2.723], [5.411, 9.697, 6.057], [3.744, 13.323, 1.327], [6.443, 1.831, 10.968], [0.215, 5.141, 11.566], [2.518, 5.408, 11.51], [2.161, 12.077, 4.603], [14.079, 7.724, 0.567], [4.004, 1.998, 4.366], [4.161, 12.817, 5.638], [10.16, 2.044, 2.806], [10.966, 6.765, 5.34], [9.226, 7.251, 13.703], [7.918, 5.896, 0.716], [7.98, 11.031, 8.608], [11.588, 8.406, 11.798], [14.233, 9.767, 5.885], [11.098, 5.661, 10.245], [8.804, 11.43, 4.224], [7.892, 13.537, 12.078], [9.43, 5.39, 8.52], [14.047, 4.381, 13.753], [6.257, 10.862, 10.214]]}}, "run_times": ["melt and quench on a learned NEP in LAMMPS, and an anneal on PET-MAD-S 1.6, 6 runs (97 to 102 atoms): 1,039 to 1,304 s each on 4 vCPUs (AMD EPYC).", "r²SCAN+rVV10 relaxation in VASP, 6 runs (97 to 102 atoms): 1,195 to 3,204 s each on 16 vCPUs (AMD EPYC, Intel Xeon).", "r²SCAN response to a field in VASP (97 atoms): 1,667 s on 16 vCPUs (Intel Xeon).", "r²SCAN+rVV10 force constants in VASP (97 atoms): 820 s on 16 vCPUs (Intel Xeon).", "r²SCAN+rVV10 elastic constants in VASP, 5 runs (97 to 102 atoms): 1,092 to 1,786 s each on 16 vCPUs (AMD EPYC).", "HSE06 levels in VASP, 4 runs (97 to 102 atoms): 158 to 357 s each on 16 vCPUs (AMD EPYC, Intel Xeon).", "r²SCAN optical spectrum in VASP, 4 runs (97 to 102 atoms): 649 to 1,224 s each on 16 vCPUs (AMD EPYC, Intel Xeon).", "r²SCAN response to a field in VASP, with no result, 3 runs: 119 to 162 s each on 16 vCPUs (AMD EPYC).", "r²SCAN+rVV10 elastic constants in VASP, with no result: 556 s on 16 vCPUs (AMD EPYC)."]}